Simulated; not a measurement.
{"formula": "Mg2Al2Se5", "space_group": "P-3m1", "property": "lattice thermal conductivity", "of": {"temperature_K": 300}, "method": {"name": "the phonons' Boltzmann equation with three-phonon, four-phonon and isotope scattering, and wave-like tunnelling between branches, on forces from r²SCAN+rVV10", "program": "The DFT code, phono3py 4.13 and FourPhonon 1.3, with our own scripts for the force constants", "known_error": "In our test of r²SCAN+rVV10 near 300 K on 14 crystals of layers or chains, and none of molecules, it was typically a factor of 1.4 from the measured value, and mostly too high."}, "notes": ["The crystal is taken as perfectly ordered, and any mixing of its elements on one kind of site, as in a solid solution, would usually lower the conductivity, and greatly if their masses differ widely.", "The conductivity is a mean over directions, for the perfect lattice as it is at 0 K, whether or not that survives to this temperature.", "The force constants were fitted to the forces in 100 randomly displaced supercells, with Born charges found by perturbation theory with r²SCAN.", "Across weak bonds the value is the least sure: in three layered crystals, other random supercells moved it by 11 to 24%, and the ratio of the best direction to the worst by up to 37%.", "The strongest bonds set the cubic forces' share, which says little of a loosely held atom.", "The carriers' medians are weighted by the heat that each mode carries, and that of the free path needn't be the product of the other two. These medians follow whichever modes still carry the heat, so more scattering can raise them.", "The carriers' speed along a direction is only its part that way, and the figures that name no direction are of the mean.", "Branches are counted from the lowest at each wavevector.", "The phonons' mesh has 867 wavevectors, and a listed mode's share of the heat is that of all its equivalent wavevectors together. The modes nearest Γ also stand for the longer waves that the mesh misses, so their shares, and those of the lowest frequencies, depend on the mesh.", "Tunnelling between branches is in the conductivity, and is left out of the shares of the heat and of the medians.", "The grains' walls are taken to scatter every phonon. The values by axis within one grain have the bulk crystal's tunnelling.", "An element's sites are numbered in the order in which the structure lists them.", "Wavevectors q are in the reciprocal axes of the conventional cell.", "The remaining notes are on the crystal's structure and ground state.", "The gap in r²SCAN+rVV10 is typically 20 to 30% too narrow, by our tests."], "values": {"conductivity_W_per_m_K": 5.9, "conductivity_by_axis_W_per_m_K": {"a": 8.4, "b": 8.4, "c": 1.1}, "isotopically_pure_conductivity_W_per_m_K": 6.2, "conductivity_in_100_nm_grains_W_per_m_K": 4.0, "conductivity_by_axis_within_one_100_nm_grain_W_per_m_K": {"a": 5.8, "b": 5.8, "c": 0.52}, "frequency_below_which_heat_is_carried_in_100_nm_grains_cm-1": {"50%": 79, "90%": 125}, "percent_of_heat_by_the_lowest_three_branches_in_100_nm_grains": 38, "lattice_thermal_diffusivity_mm2_per_s": 3.6, "isochoric_heat_capacity_MJ_per_m3_K": 1.64, "heat_carriers": {"median_free_path_nm": 29, "median_speed_km_per_s": 2.3, "median_lifetime_ps": 12, "percent_of_heat_capacity_that_carries_half_the_heat": 2.8}, "heat_carriers_along_the_best_direction": {"median_speed_km_per_s": 1.9, "median_lifetime_ps": 11, "percent_of_heat_capacity_that_carries_half_the_heat": 1.9}, "heat_carriers_along_the_worst_direction": {"median_speed_km_per_s": 1.3, "median_lifetime_ps": 60, "percent_of_heat_capacity_that_carries_half_the_heat": 0.08}, "frequency_below_which_heat_is_carried_cm-1": {"50%": 63, "90%": 118}, "percent_of_heat_by_frequency_cm-1": {"0 to 20": 8, "20 to 40": 22, "40 to 60": 18, "60 to 80": 15, "80 to 100": 17, "100 to 120": 12, "120 to 140": 5, "over 140": 4}, "percent_of_heat_by_branch": {"1": 15, "2": 17, "3": 16, "4": 9, "5": 6, "6": 6, "7 to 27": 30}, "modes_that_carry_the_most_heat": [{"branch": 3, "at": "q = (1/17, 0, 0)", "equivalent_wavevectors": 6, "frequency_cm-1": 29, "speed_km_per_s": 4.8, "lifetime_ps": 56, "percent_of_heat": 4.9}, {"branch": 2, "at": "q = (1/17, 0, 0)", "equivalent_wavevectors": 6, "frequency_cm-1": 17, "speed_km_per_s": 2.8, "lifetime_ps": 100, "percent_of_heat": 2.9}, {"branch": 3, "at": "q = (1/17, 0, 1/3)", "equivalent_wavevectors": 6, "frequency_cm-1": 31, "speed_km_per_s": 3.8, "lifetime_ps": 42, "percent_of_heat": 2.6}, {"branch": 1, "at": "q = (1/17, 0, 0)", "equivalent_wavevectors": 6, "frequency_cm-1": 12, "speed_km_per_s": 2.3, "lifetime_ps": 110, "percent_of_heat": 2.4}, {"branch": 3, "at": "q = (0, 1/17, 1/3)", "equivalent_wavevectors": 6, "frequency_cm-1": 31, "speed_km_per_s": 3.8, "lifetime_ps": 37, "percent_of_heat": 2.3}, {"branch": 1, "at": "q = (0, 1/17, 1/3)", "equivalent_wavevectors": 6, "frequency_cm-1": 21, "speed_km_per_s": 2.3, "lifetime_ps": 80, "percent_of_heat": 1.8}, {"branch": 2, "at": "q = (0, 1/17, 1/3)", "equivalent_wavevectors": 6, "frequency_cm-1": 22, "speed_km_per_s": 2.0, "lifetime_ps": 83, "percent_of_heat": 1.4}, {"branch": 2, "at": "q = (1/17, 1/17, 1/3)", "equivalent_wavevectors": 12, "frequency_cm-1": 32, "speed_km_per_s": 2.6, "lifetime_ps": 31, "percent_of_heat": 1.4}], "heat_capacity_weighted_anharmonic_linewidth_percent_of_frequency": 1.9, "cubic_forces_at_classical_thermal_displacements_percent_of_harmonic": 20, "four_phonon_percent_of_heat_carrying_phonons_scattering": 7, "tunnelling_percent_of_conductivity": 2}, "structure": {"cell": {"a": 3.873, "c": 16.034}, "sites": [["Mg", "2d", "1/3", "2/3", 0.099], ["Al", "2d", "1/3", "2/3", 0.67], ["Se", "1a", 0, 0, 0], ["Se", "2d", "1/3", "2/3", 0.3956], ["Se", "2d", "1/3", "2/3", 0.8126]], "relaxed_in": "r²SCAN+rVV10", "starting_structure": "a calculated one from the Materials Project"}, "ground_state": {"method": "r²SCAN+rVV10", "program": "dft", "energy_above_hull_meV_per_atom": 17, "magnetic_order": "none"}, "notes_on_the_results": {"notes": ["The conductivity would be 9% higher without four-phonon scattering, and 5% lower in the relaxation-time approximation.", "Our own correction for the longest sound waves, which phono3py's mesh samples poorly, gives 9% of the conductivity.", "By the fitted force constants, the lowest optical mode at Γ is 38 cm⁻¹, moving the atoms mostly perpendicular to c, with 76% of its kinetic energy on Se (66% on Se2) and 22% on Al; and the lowest mode of the waves that double the cell, at A, is 15 cm⁻¹, moving the atoms mostly perpendicular to c, with 80% of its kinetic energy on Se (37% on Se3 and 24% on Se2) and 12% on Mg. Under 40 cm⁻¹ the fit can be off by tens of cm⁻¹, and can hide a weak instability.", "A separate calculation of its harmonic spectrum, by frozen waves, found no imaginary mode at its own wavevectors."]}, "run_times": {"this_property": ["Drawing of randomly displaced supercells: 1 s on 4 vCPUs (Intel Xeon).", "r²SCAN+rVV10 single point, 86 runs: from 9 s (45 atoms, 5 k-points) to 41 s (45 atoms, 24 k-points) on 16 vCPUs (AMD EPYC), summing to 18 min.", "r²SCAN+rVV10 single point, 18 runs (27 atoms): from 21 s (9 k-points) to 38 s (10 k-points) on 4 vCPUs (AMD EPYC), summing to 8.4 min.", "r²SCAN DFPT permittivity and Born charges with their ground state (9 atoms, 98 k-points, 300-point k-mesh for the density and further k-points of its own for the field's response): 29 s on 16 vCPUs (AMD EPYC).", "phono3py and FourPhonon, phonon Boltzmann transport with three-phonon scattering and randomly sampled four-phonon processes, after a fit of force constants to given forces (9 atoms, 867 three-phonon q-points): 3.1 min on 16 vCPUs (Intel Xeon).", "Together these used 6.4 vCPU-hours."]}}